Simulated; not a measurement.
{"formula": "Mg4Rh2AgAu", "space_group": "R-3m", "property": "electric field gradients and quadrupole couplings", "method": {"name": "r²SCAN", "program": "dft", "known_error": "In our tests on 74 crystals, 83 quadrupole couplings of various elements lay typically 10% from the measured ones, and within 25% four times in five, though small ones can be far off."}, "notes": ["Spin–orbit coupling is left out, which can move the gradients at and beside Au. In our tests it moved some heavy elements' by next to nothing, and Bi's in Bi₂Se₃ by over half."], "caution": "Some of these results are doubtful; see the notes after them.", "values": {"sites": null}, "structure": {"cell": {"a": 4.483, "c": 21.971}, "sites": [["Mg", "6c", 0, 0, 0.1254], ["Mg", "6c", 0, 0, 0.3754], ["Rh", "6c", 0, 0, 0.2501], ["Ag", "3a", 0, 0, 0], ["Au", "3b", 0, 0, 0.5]], "relaxed_in": "r²SCAN", "starting_structure": "a calculated one from the Alexandria database"}, "ground_state": {"method": "r²SCAN", "program": "dft", "energy_above_hull_meV_per_atom": 28, "magnetic_order": "none"}, "notes_on_the_results": {"notes": ["The gradients are for atoms at rest. Vzz is the tensor's principal value of largest size, in 10²¹ V/m², and η its asymmetry. C_Q is the size of eQVzz/h, for ¹⁹⁷Au, which has spin 3/2 and Q = +547 mb (Stone, IAEA, INDC(NDS)-0833, 2021). A site's number counts its element's sites in the structure's order. None is given as a value, since a gradient at Au didn't settle.", "The gradient at Au didn't settle, since its Vzz of about +0.13 changes by 0.11 on a coarser mesh of k-points.", "Vzz at other sites: Mg1 +0.16, Mg2 −0.16, Rh −0.01, Ag −0.03. Vzz at Ag is unsure, since it changes much with the k-points.", "At another element's site that isn't called unsure, a coarser mesh of k-points may change the gradient by up to a quarter, or by 0.04 × 10²¹ V/m² where it is small."]}, "run_times": {"this_property": ["r²SCAN single point with electric field gradients (8 atoms, 2,916 k-points, 800 eV cutoff): 27 s on 16 vCPUs (AMD EPYC).", "r²SCAN single point with electric field gradients (8 atoms, 1,372 k-points, 800 eV cutoff): 50 s on 4 vCPUs (AMD EPYC).", "Together these used 11 vCPU-minutes."]}}